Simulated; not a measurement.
{"formula": "KTiCl3", "space_group": "P1", "property": "magnetic ground state among collinear orders", "method": {"name": "r²SCAN+U+rVV10 (U = 1.4 eV on Ti)", "program": "dft", "known_error": "On oxides and halides with a U in our tests, it told rightly whether a magnet has a net moment or is an antiferromagnet in 158 of 184, missed measured ordered moments by 0.3 μB on average, and gave an order to 10 of 11 that really have none. Its competing phases and elements may have used one too. Put on one zero, their energies agreed within 0.13 meV per atom in nine of ten, but about one magnetic run in fifty ended in another state."}, "notes": ["The moments are spins alone, and a site's is that within a sphere whose radius is about 0.4 of its atom's shortest bond.", "A label such as Ti4 counts that element's sites, in the structure's order.", "In our tests on five chlorides and bromides, the gap in r²SCAN with a U was up to 1.5 eV too narrow.", "With a U, an order of the d orbitals can distort a crystal far more than it really does."], "caution": "Some of these results are doubtful; see the notes after them.", "structure": {"cell": {"a": 6.321, "b": 11.806, "c": 11.939, "alpha": 60.59, "beta": 89.99, "gamma": 89.98}, "sites": [["K", "1a", 0, 0, 0], ["K", "1a", 0.0004, 0.3388, 0.3195], ["K", "1a", 0.0103, 0.6608, 0.6597], ["K", "1a", 0.4973, 0.3238, 0.6746], ["K", "1a", 0.4965, 0.6643, 0.9899], ["K", "1a", 0.5065, 0.0061, 0.3323], ["Ti", "1a", 0.1582, 0.3316, 0.9967], ["Ti", "1a", 0.3642, 0.9998, 0.6623], ["Ti", "1a", 0.3716, 0.6654, 0.3292], ["Ti", "1a", 0.6447, 0.3322, 0.9959], ["Ti", "1a", 0.8502, 0.9989, 0.6634], ["Ti", "1a", 0.8572, 0.6645, 0.3303], ["Cl", "1a", 0.1079, 0.0328, 0.484], ["Cl", "1a", 0.1077, 0.1441, 0.7], ["Cl", "1a", 0.1091, 0.8176, 0.8087], ["Cl", "1a", 0.1146, 0.6912, 0.1525], ["Cl", "1a", 0.1153, 0.8169, 0.3577], ["Cl", "1a", 0.1165, 0.4848, 0.4802], ["Cl", "1a", 0.3999, 0.506, 0.833], ["Cl", "1a", 0.4005, 0.1677, 0.9835], ["Cl", "1a", 0.4008, 0.3239, 0.1692], ["Cl", "1a", 0.6071, 0.9754, 0.8428], ["Cl", "1a", 0.608, 0.8439, 0.6343], ["Cl", "1a", 0.609, 0.1814, 0.5091], ["Cl", "1a", 0.6152, 0.5207, 0.2862], ["Cl", "1a", 0.6146, 0.6279, 0.5135], ["Cl", "1a", 0.6158, 0.8503, 0.1843], ["Cl", "1a", 0.8998, 0.1598, 0.1578], ["Cl", "1a", 0.9002, 0.4937, 0.0071], ["Cl", "1a", 0.9007, 0.3407, 0.8264]], "relaxed_in": "r²SCAN+U+rVV10 (U = 1.4 eV on Ti)", "starting_structure": "a calculated one from the Materials Project"}, "values": {"magnetic_order": "antiferromagnetic", "kind_of_order_is_decided_in_this_method": false, "net_moment_μB_per_formula_unit": 0.0, "site_moments_μB": {"Ti4": [1.52, -1.52], "Ti1": [1.52, -1.52], "Ti5": [1.52, -1.52], "Ti3": [1.52, -1.52], "Ti2": [1.52, -1.52], "Ti6": [1.51, -1.51]}, "list_of_orders": [{"order": "spins opposed in half of the Ti3–Ti6 pairs at 3.17 Å, none of the Ti5–Ti6 pairs at 6.83 Å, all of the Ti2–Ti3 pairs at 6.83 Å, none of the Ti5–Ti6 pairs at 6.85 Å and all of the Ti2–Ti3 pairs at 6.85 Å", "energy_meV_per_magnetic_atom": -14.4}, {"order": "spins opposed in half of the Ti3–Ti6 pairs at 3.17 Å, all of the Ti5–Ti6 pairs at 6.83 Å, none of the Ti2–Ti3 pairs at 6.83 Å, none of the Ti5–Ti6 pairs at 6.85 Å and all of the Ti2–Ti3 pairs at 6.85 Å", "energy_meV_per_magnetic_atom": -14.4}, {"order": "spins opposed in half of the Ti3–Ti6 pairs at 3.17 Å, all of the Ti5–Ti6 pairs at 6.83 Å, none of the Ti2–Ti3 pairs at 6.83 Å, all of the Ti5–Ti6 pairs at 6.85 Å and none of the Ti2–Ti3 pairs at 6.85 Å", "energy_meV_per_magnetic_atom": -14.4}, {"order": "the ground state's order (spins opposed in half of the Ti3–Ti6 pairs at 3.17 Å, all of the Ti5–Ti6 pairs at 6.83 Å, all of the Ti2–Ti3 pairs at 6.83 Å, none of the Ti5–Ti6 pairs at 6.85 Å and none of the Ti2–Ti3 pairs at 6.85 Å)", "energy_meV_per_magnetic_atom": -14.1}, {"order": "parallel spins", "energy_meV_per_magnetic_atom": 0}, {"order": "spins opposed in all of the Ti3–Ti6 pairs at 3.17 Å, none of the Ti5–Ti6 pairs at 6.83 Å, all of the Ti2–Ti3 pairs at 6.83 Å, none of the Ti5–Ti6 pairs at 6.85 Å and all of the Ti2–Ti3 pairs at 6.85 Å", "energy_meV_per_magnetic_atom": 8.9}]}, "ground_state": {"method": "r²SCAN+U+rVV10", "program": "dft", "energy_above_hull_meV_per_atom": 10}, "notes_on_the_results": {"notes": ["A second start reached a lower form with another magnetic state, so the kind of order isn't decided.", "By their coarse meshes of k-points, the list's energies can be several meV off.", "The crystal's relaxation began in space group P6_3 with 30 atoms in the primitive cell, and didn't keep that symmetry.", "Started from a learned potential's guess instead, DFT relaxes the crystal into another form, with space group P1 and 25.73 Å³ per atom, which is 6 meV per atom lower. That form is ferrimagnetic, with moments of up to 1.60 μB within atomic spheres.", "The crystal lies 10 meV per atom above another structure of this formula, one from our own calculations in space group Pnma.", "Spins are opposed in all of the Ti3–Ti6 pairs at 3.07 Å and in all of the Ti2–Ti5 pairs at 3.07 Å.", "This is the lowest state found from 57 collinear starts. The list's distances and energies, per Ti, are from rougher runs with fewer k-points, on the structure relaxed from parallel spins. With the two compared states relaxed and with the full k-points, this state lies 27 meV per Ti below parallel spins. The order that is lowest in the list has no final run to set against this one, so the pattern of the opposed spins is in doubt. The list leaves out further states, from −14.4 up.", "The electrons with a U may settle in several states, and this is the lowest that a search found in this cell. The orbitals with a U have less symmetry than the starting structure, and the atoms were free to follow. A run that starts from free atoms' orbitals, with high parallel spins, ends instead in a metal. Before DFT's relaxation, which may have begun from a structure that a learned potential had relaxed, that lies 41 meV per atom above the lowest state that a search of the orbitals finds."]}}